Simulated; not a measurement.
{"material": "amorphous La₀.₇B₀.₃O₁.₀₉N₀.₂₇ on 4H-SiC", "family": "amorphous insulators on GaN and silicon carbide", "design": {"channel": "4H-SiC", "host": "La", "guest": "B", "share": 0.3, "nitrogen": 0.2}, "what": "one periodic stack of amorphous La₀.₇B₀.₃O₁.₀₉N₀.₂₇ and 4H-SiC(0001), with two interfaces", "formula": "La28B12C120H24N12O54Si120", "method": "Quenched from the melt with the learned potential PET-MAD, and partly relaxed in r²SCAN with the channel's inner planes held. The barriers use this stack's line-up, HSE06 edges for the channel, and dielectric-dependent PBE0 edges for the vibrating glass. The channel is two mirrored halves, whose backs are capped with hydrogen and face each other across a gap.", "check_against_measurements": {"summary": "Barriers for holes were compared with 18 photoemission values from three groups, mostly of simple oxides on GaN. A change of insulator within one group's values was 0.63 eV off, against 1.03 eV for predicting no change, but among the metal oxides alone it was hardly better than predicting no change. Barriers for electrons failed the same check (1.6 eV off, no better than no change), and oxynitrides, the interface's own dipole and the other properties are unchecked.", "properties": {"barrier for holes": {"bar": "missed, with an error in a change of 0.63 eV, where 0.5 was allowed and predicting no change gives 1.03", "least_change_taken_as_resolved": "0.65 eV"}}, "failed": {"barrier for electrons": "an error in a change of 1.63 eV, against a bar of 0.50 and 1.60 for predicting no change"}}, "known_limit": "Against 12 measured cases on GaN and SiC, ten of this method's conduction edges were within about 0.8 eV, as often high as low. MgO's was about 3 eV too low, and that of an oxide of Al and Ti 1.5 eV too high. So a change in the barrier for electrons between insulators was no better than predicting none.", "caveats": ["By our own rule, a cell is partly crystallised if its cations' strongest Bragg peak is over half a perfect crystal's. Glassy ones have 0.15 to 0.4 of it, and some lie between.", "The hybrid's gaps of these glasses can miss those of real films by about 2 eV either way. Silica's is 9.9 eV against a measured 8.9 (Afanas'ev and Stesmans, 2000), and MgO's barriers on GaN are 2.3 eV for holes and 0.1 for electrons, against a measured 1.2 and 2.8 (Supardan and colleagues, 2019)."], "quench_ps": 13.8, "partly_crystallised": false, "strongest_bragg_peak_of_the_cations": 0.193, "barriers_ev": {"electrons": 0.119, "holes": 1.153}, "r2scan_gap_at_one_k_point_ev": 2.024, "largest_force_left_ev_angstrom": 0.249, "structure_from_learned_potential": {"lattice_angstrom": [[9.228, 5.328, 0.0], [-9.228, 5.328, 0.0], [0.0, 0.0, 46.299]], "sites_fractional": [["Si", 0.0092, 0.5105, 0.5932], ["Si", 0.1688, 0.8336, 0.5912], ["Si", 0.9948, 0.9949, 0.5913], ["Si", 0.1695, 0.3327, 0.5906], ["Si", 0.3391, 0.6706, 0.5911], ["Si", 0.3347, 0.174, 0.5921], ["Si", 0.5034, 0.5006, 0.5912], ["Si", 0.6611, 0.8349, 0.5927], ["Si", 0.5013, 0.002, 0.5929], ["Si", 0.66, 0.3328, 0.5888], ["Si", 0.8351, 0.6729, 0.5921], ["Si", 0.8345, 0.1728, 0.5933], ["C", 0.1717, 0.6705, 0.5775], ["C", 0.3342, 0.0046, 0.5797], ["C", 0.1633, 0.1631, 0.5786], ["C", 0.3355, 0.5, 0.5781], ["C", 0.5006, 0.8378, 0.5773], ["C", 0.497, 0.3347, 0.5759], ["C", 0.6679, 0.6699, 0.5786], ["C", 0.8316, 0.0025, 0.5794], ["C", 0.6677, 0.1687, 0.5782], ["C", 0.8347, 0.5031, 0.5798], ["C", 0.0017, 0.8337, 0.5778], ["C", 0.0033, 0.3386, 0.5797], ["Si", 0.1676, 0.6672, 0.5373], ["Si", 0.3336, 0.0008, 0.5381], ["Si", 0.166, 0.1656, 0.5374], ["Si", 0.3339, 0.5, 0.5374], ["Si", 0.5002, 0.8344, 0.5373], ["Si", 0.4989, 0.3333, 0.5364], ["Si", 0.6667, 0.6673, 0.5377], ["Si", 0.8325, 0.0004, 0.538], ["Si", 0.6668, 0.1662, 0.5375], ["Si", 0.834, 0.5011, 0.5379], ["Si", 0.0002, 0.8332, 0.5372], ["Si", 0.0004, 0.3344, 0.538], ["C", 0.1667, 0.5, 0.524], ["C", 0.3333, 0.8333, 0.524], ["C", 0.1667, 1.0, 0.524], ["C", 0.3333, 0.3333, 0.524], ["C", 0.5, 0.6667, 0.524], ["C", 0.5, 0.1667, 0.524], ["C", 0.6667, 0.5, 0.524], ["C", 0.8333, 0.8333, 0.524], ["C", 0.6667, 1.0, 0.524], ["C", 0.8333, 0.3333, 0.524], ["C", 0.0, 0.6667, 0.524], ["C", 0.0, 0.1667, 0.524], ["Si", 0.1667, 0.5, 0.4831], ["Si", 0.3333, 0.8333, 0.4831], ["Si", 0.1667, 1.0, 0.4831], ["Si", 0.3333, 0.3333, 0.4831], ["Si", 0.5, 0.6667, 0.4831], ["Si", 0.5, 0.1667, 0.4831], ["Si", 0.6667, 0.5, 0.4831], ["Si", 0.8333, 0.8333, 0.4831], ["Si", 0.6667, 1.0, 0.4831], ["Si", 0.8333, 0.3333, 0.4831], ["Si", 0.0, 0.6667, 0.4831], ["Si", 0.0, 0.1667, 0.4831], ["C", 0.1667, 0.6667, 0.4695], ["C", 0.3333, 0.0, 0.4695], ["C", 0.1667, 0.1667, 0.4695], ["C", 0.3333, 0.5, 0.4695], ["C", 0.5, 0.8333, 0.4695], ["C", 0.5, 0.3333, 0.4695], ["C", 0.6667, 0.6667, 0.4695], ["C", 0.8333, 0.0, 0.4695], ["C", 0.6667, 0.1667, 0.4695], ["C", 0.8333, 0.5, 0.4695], ["C", 0.0, 0.8333, 0.4695], ["C", 0.0, 0.3333, 0.4695], ["Si", 0.1667, 0.6667, 0.4287], ["Si", 0.3333, 0.0, 0.4287], ["Si", 0.1667, 0.1667, 0.4287], ["Si", 0.3333, 0.5, 0.4287], ["Si", 0.5, 0.8333, 0.4287], ["Si", 0.5, 0.3333, 0.4287], ["Si", 0.6667, 0.6667, 0.4287], ["Si", 0.8333, 0.0, 0.4287], ["Si", 0.6667, 0.1667, 0.4287], ["Si", 0.8333, 0.5, 0.4287], ["Si", 0.0, 0.8333, 0.4287], ["Si", 0.0, 0.3333, 0.4287], ["C", 1.0, 0.5, 0.4153], ["C", 0.1667, 0.8333, 0.4153], ["C", 0.0, 0.0, 0.4153], ["C", 0.1667, 0.3333, 0.4153], ["C", 0.3333, 0.6667, 0.4153], ["C", 0.3333, 0.1667, 0.4153], ["C", 0.5, 0.5, 0.4153], ["C", 0.6667, 0.8333, 0.4153], ["C", 0.5, 1.0, 0.4153], ["C", 0.6667, 0.3333, 0.4153], ["C", 0.8333, 0.6667, 0.4153], ["C", 0.8333, 0.1667, 0.4153], ["Si", 1.0, 0.5, 0.3744], ["Si", 0.1667, 0.8333, 0.3744], ["Si", 0.0, 0.0, 0.3744], ["Si", 0.1667, 0.3333, 0.3744], ["Si", 0.3333, 0.6667, 0.3744], ["Si", 0.3333, 0.1667, 0.3744], ["Si", 0.5, 0.5, 0.3744], ["Si", 0.6667, 0.8333, 0.3744], ["Si", 0.5, 1.0, 0.3744], ["Si", 0.6667, 0.3333, 0.3744], ["Si", 0.8333, 0.6667, 0.3744], ["Si", 0.8333, 0.1667, 0.3744], ["C", 0.1667, 0.6667, 0.3607], ["C", 0.3333, 0.0, 0.3607], ["C", 0.1667, 0.1667, 0.3607], ["C", 0.3333, 0.5, 0.3607], ["C", 0.5, 0.8333, 0.3607], ["C", 0.5, 0.3333, 0.3607], ["C", 0.6667, 0.6667, 0.3607], ["C", 0.8333, 0.0, 0.3607], ["C", 0.6667, 0.1667, 0.3607], ["C", 0.8333, 0.5, 0.3607], ["C", 0.0, 0.8333, 0.3607], ["C", 0.0, 0.3333, 0.3607], ["H", 0.1667, 0.6667, 0.3376], ["H", 0.3333, 0.0, 0.3376], ["H", 0.1667, 0.1667, 0.3376], ["H", 0.3333, 0.5, 0.3376], ["H", 0.5, 0.8333, 0.3376], ["H", 0.5, 0.3333, 0.3376], ["H", 0.6667, 0.6667, 0.3376], ["H", 0.8333, 0.0, 0.3376], ["H", 0.6667, 0.1667, 0.3376], ["H", 0.8333, 0.5, 0.3376], ["H", 0.0, 0.8333, 0.3376], ["H", 0.0, 0.3333, 0.3376], ["Si", 0.0045, 0.4993, 0.9981], ["Si", 0.1721, 0.8296, 0.9997], ["Si", 0.9969, 0.0037, 0.9996], ["Si", 0.1666, 0.3323, 0.9986], ["Si", 0.3388, 0.665, 0.0006], ["Si", 0.3318, 0.1625, 0.9982], ["Si", 0.4991, 0.4982, 0.9996], ["Si", 0.6663, 0.8398, 0.0001], ["Si", 0.501, 0.9973, 0.003], ["Si", 0.6614, 0.3282, 0.0003], ["Si", 0.8328, 0.6718, 0.9976], ["Si", 0.8289, 0.1673, 0.0018], ["C", 0.1688, 0.6634, 0.0133], ["C", 0.3337, 0.9992, 0.0134], ["C", 0.1675, 0.1666, 0.0126], ["C", 0.3329, 0.4965, 0.0134], ["C", 0.4998, 0.8319, 0.0153], ["C", 0.4968, 0.3308, 0.0131], ["C", 0.6665, 0.6691, 0.0123], ["C", 0.8326, 0.0016, 0.0144], ["C", 0.6638, 0.1662, 0.0153], ["C", 0.8338, 0.5011, 0.0108], ["C", 0.0025, 0.835, 0.0116], ["C", 0.0009, 0.3334, 0.0131], ["Si", 0.1668, 0.6658, 0.0542], ["Si", 0.333, 0.0001, 0.0544], ["Si", 0.1671, 0.167, 0.0539], ["Si", 0.333, 0.499, 0.0543], ["Si", 0.4999, 0.8328, 0.0552], ["Si", 0.4989, 0.3327, 0.0541], ["Si", 0.6668, 0.6671, 0.0538], ["Si", 0.8333, 0.0001, 0.0547], ["Si", 0.6662, 0.1668, 0.0553], ["Si", 0.8337, 0.5006, 0.0533], ["Si", 0.0002, 0.8335, 0.0536], ["Si", 0.0008, 0.3339, 0.0541], ["C", 0.1667, 0.5, 0.0679], ["C", 0.3333, 0.8333, 0.0679], ["C", 0.1667, 1.0, 0.0679], ["C", 0.3333, 0.3333, 0.0679], ["C", 0.5, 0.6667, 0.0679], ["C", 0.5, 0.1667, 0.0679], ["C", 0.6667, 0.5, 0.0679], ["C", 0.8333, 0.8333, 0.0679], ["C", 0.6667, 1.0, 0.0679], ["C", 0.8333, 0.3333, 0.0679], ["C", 0.0, 0.6667, 0.0679], ["C", 0.0, 0.1667, 0.0679], ["Si", 0.1667, 0.5, 0.1088], ["Si", 0.3333, 0.8333, 0.1088], ["Si", 0.1667, 1.0, 0.1088], ["Si", 0.3333, 0.3333, 0.1088], ["Si", 0.5, 0.6667, 0.1088], ["Si", 0.5, 0.1667, 0.1088], ["Si", 0.6667, 0.5, 0.1088], ["Si", 0.8333, 0.8333, 0.1088], ["Si", 0.6667, 1.0, 0.1088], ["Si", 0.8333, 0.3333, 0.1088], ["Si", 0.0, 0.6667, 0.1088], ["Si", 0.0, 0.1667, 0.1088], ["C", 0.1667, 0.6667, 0.1224], ["C", 0.3333, 0.0, 0.1224], ["C", 0.1667, 0.1667, 0.1224], ["C", 0.3333, 0.5, 0.1224], ["C", 0.5, 0.8333, 0.1224], ["C", 0.5, 0.3333, 0.1224], ["C", 0.6667, 0.6667, 0.1224], ["C", 0.8333, 0.0, 0.1224], ["C", 0.6667, 0.1667, 0.1224], ["C", 0.8333, 0.5, 0.1224], ["C", 0.0, 0.8333, 0.1224], ["C", 0.0, 0.3333, 0.1224], ["Si", 0.1667, 0.6667, 0.1632], ["Si", 0.3333, 0.0, 0.1632], ["Si", 0.1667, 0.1667, 0.1632], ["Si", 0.3333, 0.5, 0.1632], ["Si", 0.5, 0.8333, 0.1632], ["Si", 0.5, 0.3333, 0.1632], ["Si", 0.6667, 0.6667, 0.1632], ["Si", 0.8333, 0.0, 0.1632], ["Si", 0.6667, 0.1667, 0.1632], ["Si", 0.8333, 0.5, 0.1632], ["Si", 0.0, 0.8333, 0.1632], ["Si", 0.0, 0.3333, 0.1632], ["C", 1.0, 0.5, 0.1766], ["C", 0.1667, 0.8333, 0.1766], ["C", 0.0, 0.0, 0.1766], ["C", 0.1667, 0.3333, 0.1766], ["C", 0.3333, 0.6667, 0.1766], ["C", 0.3333, 0.1667, 0.1766], ["C", 0.5, 0.5, 0.1766], ["C", 0.6667, 0.8333, 0.1766], ["C", 0.5, 1.0, 0.1766], ["C", 0.6667, 0.3333, 0.1766], ["C", 0.8333, 0.6667, 0.1766], ["C", 0.8333, 0.1667, 0.1766], ["Si", 1.0, 0.5, 0.2175], ["Si", 0.1667, 0.8333, 0.2175], ["Si", 0.0, 0.0, 0.2175], ["Si", 0.1667, 0.3333, 0.2175], ["Si", 0.3333, 0.6667, 0.2175], ["Si", 0.3333, 0.1667, 0.2175], ["Si", 0.5, 0.5, 0.2175], ["Si", 0.6667, 0.8333, 0.2175], ["Si", 0.5, 1.0, 0.2175], ["Si", 0.6667, 0.3333, 0.2175], ["Si", 0.8333, 0.6667, 0.2175], ["Si", 0.8333, 0.1667, 0.2175], ["C", 0.1667, 0.6667, 0.2312], ["C", 0.3333, 0.0, 0.2312], ["C", 0.1667, 0.1667, 0.2312], ["C", 0.3333, 0.5, 0.2312], ["C", 0.5, 0.8333, 0.2312], ["C", 0.5, 0.3333, 0.2312], ["C", 0.6667, 0.6667, 0.2312], ["C", 0.8333, 0.0, 0.2312], ["C", 0.6667, 0.1667, 0.2312], ["C", 0.8333, 0.5, 0.2312], ["C", 0.0, 0.8333, 0.2312], ["C", 0.0, 0.3333, 0.2312], ["H", 0.1667, 0.6667, 0.2543], ["H", 0.3333, 0.0, 0.2543], ["H", 0.1667, 0.1667, 0.2543], ["H", 0.3333, 0.5, 0.2543], ["H", 0.5, 0.8333, 0.2543], ["H", 0.5, 0.3333, 0.2543], ["H", 0.6667, 0.6667, 0.2543], ["H", 0.8333, 0.0, 0.2543], ["H", 0.6667, 0.1667, 0.2543], ["H", 0.8333, 0.5, 0.2543], ["H", 0.0, 0.8333, 0.2543], ["H", 0.0, 0.3333, 0.2543], ["O", 0.1463, 0.7006, 0.6712], ["O", 0.5836, 0.409, 0.9091], ["N", 0.5665, 0.1951, 0.8489], ["La", 0.401, 0.7421, 0.7696], ["O", 0.539, 0.4676, 0.7309], ["O", 0.1424, 0.6392, 0.7687], ["B", 0.9405, 0.2854, 0.7129], ["O", 0.6447, 0.815, 0.7837], ["O", 0.3357, 0.6708, 0.7137], ["La", 0.8193, 0.4864, 0.9355], ["La", 0.5646, 0.1305, 0.7986], ["La", 0.7705, 0.0281, 0.7487], ["O", 0.8358, 0.1872, 0.6284], ["O", 0.1895, 0.8231, 0.9645], ["La", 0.6153, 0.2733, 0.7266], ["O", 0.0011, 0.386, 0.6898], ["O", 0.1093, 0.1171, 0.9098], ["O", 0.2362, 0.2682, 0.6717], ["O", 0.0608, 0.039, 0.809], ["B", 0.2511, 0.2575, 0.6431], ["O", 0.3601, 0.1252, 0.7128], ["O", 0.5635, 0.0449, 0.7524], ["O", 0.6453, 0.3102, 0.9652], ["O", 0.316, 0.014, 0.9002], ["N", 0.0118, 0.0053, 0.7568], ["La", 0.0871, 0.9142, 0.9348], ["La", 0.2216, 0.4618, 0.8546], ["O", 0.7949, 0.1492, 0.8002], ["La", 0.8071, 0.221, 0.8598], ["O", 0.3341, 0.3261, 0.865], ["O", 0.0115, 0.6807, 0.9097], ["N", 0.8924, 0.3214, 0.7384], ["O", 0.8123, 0.5116, 0.7006], ["O", 0.5149, 0.4826, 0.6266], ["La", 0.159, 0.0925, 0.8615], ["N", 0.8974, 0.6484, 0.7995], ["La", 0.0504, 0.6108, 0.7195], ["La", 0.3306, 0.3216, 0.9275], ["B", 0.1115, 0.6868, 0.6425], ["B", 0.9482, 0.8588, 0.7446], ["N", 0.6548, 0.8606, 0.9634], ["O", 0.0164, 0.5012, 0.9622], ["N", 0.3593, 0.6707, 0.6272], ["O", 0.5073, 0.9855, 0.9669], ["O", 0.9741, 0.9673, 0.6271], ["N", 0.3717, 0.5109, 0.7966], ["La", 0.1384, 0.8507, 0.7903], ["La", 0.7844, 0.9267, 0.8228], ["O", 0.3433, 0.5333, 0.9085], ["O", 0.8481, 0.7013, 0.6281], ["La", 0.5705, 0.4061, 0.8601], ["O", 0.8113, 0.1707, 0.9672], ["O", 0.4959, 0.4937, 0.964], ["O", 0.8636, 0.8415, 0.67], ["La", 0.7589, 0.0126, 0.6652], ["La", 0.4072, 0.9259, 0.8606], ["B", 0.0831, 0.0987, 0.7815], ["La", 0.8057, 0.3804, 0.6592], ["O", 0.9328, 0.1507, 0.7074], ["O", 0.5953, 0.8429, 0.7132], ["O", 0.5026, 0.007, 0.6278], ["La", 0.0172, 0.6585, 0.861], ["O", 0.5208, 0.8864, 0.9228], ["La", 0.403, 0.0604, 0.6659], ["O", 0.7955, 0.2732, 0.9082], ["La", 0.6732, 0.6175, 0.6924], ["O", 0.8302, 0.6835, 0.9616], ["O", 0.9949, 0.4524, 0.838], ["O", 0.6254, 0.3269, 0.6235], ["N", 0.3489, 0.2127, 0.6298], ["O", 0.1636, 0.3284, 0.9627], ["La", 0.9254, 0.4206, 0.7868], ["O", 0.3286, 0.1494, 0.9623], ["N", 0.1848, 0.2511, 0.775], ["O", 0.6688, 0.3625, 0.7759], ["B", 0.5145, 0.3557, 0.6385], ["N", 0.0335, 0.5423, 0.6299], ["La", 0.2296, 0.6683, 0.9283], ["B", 0.826, 0.6617, 0.8218], ["O", 0.0276, 0.2158, 0.8591], ["O", 0.9868, 0.0147, 0.9645], ["B", 0.2768, 0.3788, 0.7874], ["O", 0.1635, 0.8798, 0.8423], ["B", 0.4687, 0.7458, 0.7012], ["La", 0.2014, 0.1914, 0.7218], ["O", 0.3589, 0.666, 0.9656], ["O", 0.238, 0.6766, 0.8727], ["B", 0.497, 0.7377, 0.6404], ["O", 0.0445, 0.8114, 0.7389], ["N", 0.7559, 0.6742, 0.8443], ["O", 0.4846, 0.7031, 0.6721], ["O", 0.6459, 0.1512, 0.6827], ["B", 0.8944, 0.8351, 0.6422], ["La", 0.5296, 0.1398, 0.9271], ["La", 0.5783, 0.6751, 0.9314], ["O", 0.6479, 0.964, 0.8533], ["B", 0.5618, 0.9075, 0.9519], ["O", 0.8035, 0.7739, 0.7378], ["La", 0.9538, 0.1897, 0.9332], ["La", 0.6383, 0.5772, 0.7725], ["N", 0.6392, 0.8231, 0.6293], ["La", 0.2226, 0.5068, 0.6637], ["O", 0.1632, 0.8185, 0.6271], ["O", 0.1814, 0.3173, 0.6264], ["O", 0.5507, 0.3637, 0.6679], ["O", 0.372, 0.8849, 0.8038]]}, "structure_after_r2scan": {"lattice_angstrom": [[9.228, 5.328, 0.0], [-9.228, 5.328, 0.0], [0.0, 0.0, 46.299]], "sites_fractional": [["Si", 0.0097, 0.5099, 0.5937], ["Si", 0.1688, 0.8331, 0.5911], ["Si", 0.9951, 0.9949, 0.5914], ["Si", 0.1693, 0.332, 0.5908], ["Si", 0.3386, 0.669, 0.5914], ["Si", 0.3342, 0.173, 0.5922], ["Si", 0.5033, 0.4992, 0.5916], ["Si", 0.6607, 0.8322, 0.5932], ["Si", 0.5028, 0.0007, 0.5927], ["Si", 0.659, 0.331, 0.589], ["Si", 0.8351, 0.6724, 0.5924], ["Si", 0.8351, 0.1728, 0.5931], ["C", 0.1715, 0.6699, 0.5777], ["C", 0.3347, 0.0039, 0.5798], ["C", 0.1631, 0.1626, 0.5786], ["C", 0.3354, 0.4989, 0.5783], ["C", 0.5008, 0.8359, 0.5774], ["C", 0.497, 0.334, 0.576], ["C", 0.6679, 0.6686, 0.5789], ["C", 0.8313, 0.0015, 0.5797], ["C", 0.6682, 0.1683, 0.5781], ["C", 0.8343, 0.502, 0.5805], ["C", 0.0017, 0.8333, 0.5779], ["C", 0.0038, 0.3383, 0.5797], ["Si", 0.1677, 0.667, 0.5374], ["Si", 0.3337, 0.0008, 0.5381], ["Si", 0.1659, 0.1654, 0.5375], ["Si", 0.3339, 0.4998, 0.5375], ["Si", 0.5003, 0.834, 0.5374], ["Si", 0.4988, 0.3332, 0.5365], ["Si", 0.6667, 0.667, 0.5378], ["Si", 0.8322, 0.0001, 0.5382], ["Si", 0.6668, 0.1661, 0.5375], ["Si", 0.8339, 0.5008, 0.5381], ["Si", 0.0001, 0.8331, 0.5373], ["Si", 0.0007, 0.3346, 0.5381], ["C", 0.1667, 0.5, 0.524], ["C", 0.3333, 0.8333, 0.524], ["C", 0.1667, 1.0, 0.524], ["C", 0.3333, 0.3333, 0.524], ["C", 0.5, 0.6667, 0.524], ["C", 0.5, 0.1667, 0.524], ["C", 0.6667, 0.5, 0.524], ["C", 0.8333, 0.8333, 0.524], ["C", 0.6667, 1.0, 0.524], ["C", 0.8333, 0.3333, 0.524], ["C", 0.0, 0.6667, 0.524], ["C", 0.0, 0.1667, 0.524], ["Si", 0.1667, 0.5, 0.4831], ["Si", 0.3333, 0.8333, 0.4831], ["Si", 0.1667, 1.0, 0.4831], ["Si", 0.3333, 0.3333, 0.4831], ["Si", 0.5, 0.6667, 0.4831], ["Si", 0.5, 0.1667, 0.4831], ["Si", 0.6667, 0.5, 0.4831], ["Si", 0.8333, 0.8333, 0.4831], ["Si", 0.6667, 1.0, 0.4831], ["Si", 0.8333, 0.3333, 0.4831], ["Si", 0.0, 0.6667, 0.4831], ["Si", 0.0, 0.1667, 0.4831], ["C", 0.1667, 0.6667, 0.4695], ["C", 0.3333, 0.0, 0.4695], ["C", 0.1667, 0.1667, 0.4695], ["C", 0.3333, 0.5, 0.4695], ["C", 0.5, 0.8333, 0.4695], ["C", 0.5, 0.3333, 0.4695], ["C", 0.6667, 0.6667, 0.4695], ["C", 0.8333, 0.0, 0.4695], ["C", 0.6667, 0.1667, 0.4695], ["C", 0.8333, 0.5, 0.4695], ["C", 0.0, 0.8333, 0.4695], ["C", 0.0, 0.3333, 0.4695], ["Si", 0.1667, 0.6667, 0.4287], ["Si", 0.3333, 0.0, 0.4287], ["Si", 0.1667, 0.1667, 0.4287], ["Si", 0.3333, 0.5, 0.4287], ["Si", 0.5, 0.8333, 0.4287], ["Si", 0.5, 0.3333, 0.4287], ["Si", 0.6667, 0.6667, 0.4287], ["Si", 0.8333, 0.0, 0.4287], ["Si", 0.6667, 0.1667, 0.4287], ["Si", 0.8333, 0.5, 0.4287], ["Si", 0.0, 0.8333, 0.4287], ["Si", 0.0, 0.3333, 0.4287], ["C", 1.0, 0.5, 0.4153], ["C", 0.1667, 0.8333, 0.4153], ["C", 0.0, 0.0, 0.4153], ["C", 0.1667, 0.3333, 0.4153], ["C", 0.3333, 0.6667, 0.4153], ["C", 0.3333, 0.1667, 0.4153], ["C", 0.5, 0.5, 0.4153], ["C", 0.6667, 0.8333, 0.4153], ["C", 0.5, 1.0, 0.4153], ["C", 0.6667, 0.3333, 0.4153], ["C", 0.8333, 0.6667, 0.4153], ["C", 0.8333, 0.1667, 0.4153], ["Si", 1.0, 0.5, 0.3744], ["Si", 0.1667, 0.8333, 0.3744], ["Si", 0.0, 0.0, 0.3744], ["Si", 0.1667, 0.3333, 0.3744], ["Si", 0.3333, 0.6667, 0.3744], ["Si", 0.3333, 0.1667, 0.3744], ["Si", 0.5, 0.5, 0.3744], ["Si", 0.6667, 0.8333, 0.3744], ["Si", 0.5, 1.0, 0.3744], ["Si", 0.6667, 0.3333, 0.3744], ["Si", 0.8333, 0.6667, 0.3744], ["Si", 0.8333, 0.1667, 0.3744], ["C", 0.1667, 0.6667, 0.3607], ["C", 0.3333, 0.0, 0.3607], ["C", 0.1667, 0.1667, 0.3607], ["C", 0.3333, 0.5, 0.3607], ["C", 0.5, 0.8333, 0.3607], ["C", 0.5, 0.3333, 0.3607], ["C", 0.6667, 0.6667, 0.3607], ["C", 0.8333, 0.0, 0.3607], ["C", 0.6667, 0.1667, 0.3607], ["C", 0.8333, 0.5, 0.3607], ["C", 0.0, 0.8333, 0.3607], ["C", 0.0, 0.3333, 0.3607], ["H", 0.1667, 0.6667, 0.3376], ["H", 0.3333, 0.0, 0.3376], ["H", 0.1667, 0.1667, 0.3376], ["H", 0.3333, 0.5, 0.3376], ["H", 0.5, 0.8333, 0.3376], ["H", 0.5, 0.3333, 0.3376], ["H", 0.6667, 0.6667, 0.3376], ["H", 0.8333, 0.0, 0.3376], ["H", 0.6667, 0.1667, 0.3376], ["H", 0.8333, 0.5, 0.3376], ["H", 0.0, 0.8333, 0.3376], ["H", 0.0, 0.3333, 0.3376], ["Si", 0.0029, 0.498, 0.9982], ["Si", 0.1714, 0.829, 0.0001], ["Si", 0.996, 0.0033, 0.9999], ["Si", 0.1653, 0.3312, 0.999], ["Si", 0.3363, 0.6638, 0.0007], ["Si", 0.331, 0.1617, 0.9988], ["Si", 0.4978, 0.4975, 0.9998], ["Si", 0.6652, 0.837, 0.0001], ["Si", 0.5005, 0.996, 0.0033], ["Si", 0.6598, 0.3264, 0.0005], ["Si", 0.8323, 0.6707, 0.998], ["Si", 0.8284, 0.1659, 0.0015], ["C", 0.167, 0.6624, 0.0135], ["C", 0.3336, 0.9983, 0.0137], ["C", 0.1666, 0.1657, 0.0129], ["C", 0.3318, 0.4961, 0.0136], ["C", 0.4987, 0.8304, 0.0154], ["C", 0.4962, 0.3304, 0.0133], ["C", 0.6657, 0.6674, 0.0125], ["C", 0.8313, 0.0002, 0.0144], ["C", 0.6637, 0.1652, 0.0153], ["C", 0.8325, 0.4995, 0.011], ["C", 0.002, 0.8346, 0.0118], ["C", 0.9996, 0.3323, 0.0131], ["Si", 0.1665, 0.6654, 0.0542], ["Si", 0.3331, 0.9999, 0.0545], ["Si", 0.1669, 0.1668, 0.0539], ["Si", 0.3327, 0.4988, 0.0542], ["Si", 0.4998, 0.8324, 0.0552], ["Si", 0.4987, 0.3325, 0.0541], ["Si", 0.6665, 0.6669, 0.0538], ["Si", 0.8329, 0.9999, 0.0546], ["Si", 0.6661, 0.1665, 0.0552], ["Si", 0.8334, 0.5001, 0.0533], ["Si", 0.0002, 0.8335, 0.0536], ["Si", 0.0004, 0.3335, 0.054], ["C", 0.1667, 0.5, 0.0679], ["C", 0.3333, 0.8333, 0.0679], ["C", 0.1667, 1.0, 0.0679], ["C", 0.3333, 0.3333, 0.0679], ["C", 0.5, 0.6667, 0.0679], ["C", 0.5, 0.1667, 0.0679], ["C", 0.6667, 0.5, 0.0679], ["C", 0.8333, 0.8333, 0.0679], ["C", 0.6667, 1.0, 0.0679], ["C", 0.8333, 0.3333, 0.0679], ["C", 0.0, 0.6667, 0.0679], ["C", 0.0, 0.1667, 0.0679], ["Si", 0.1667, 0.5, 0.1088], ["Si", 0.3333, 0.8333, 0.1088], ["Si", 0.1667, 1.0, 0.1088], ["Si", 0.3333, 0.3333, 0.1088], ["Si", 0.5, 0.6667, 0.1088], ["Si", 0.5, 0.1667, 0.1088], ["Si", 0.6667, 0.5, 0.1088], ["Si", 0.8333, 0.8333, 0.1088], ["Si", 0.6667, 1.0, 0.1088], ["Si", 0.8333, 0.3333, 0.1088], ["Si", 0.0, 0.6667, 0.1088], ["Si", 0.0, 0.1667, 0.1088], ["C", 0.1667, 0.6667, 0.1224], ["C", 0.3333, 0.0, 0.1224], ["C", 0.1667, 0.1667, 0.1224], ["C", 0.3333, 0.5, 0.1224], ["C", 0.5, 0.8333, 0.1224], ["C", 0.5, 0.3333, 0.1224], ["C", 0.6667, 0.6667, 0.1224], ["C", 0.8333, 0.0, 0.1224], ["C", 0.6667, 0.1667, 0.1224], ["C", 0.8333, 0.5, 0.1224], ["C", 0.0, 0.8333, 0.1224], ["C", 0.0, 0.3333, 0.1224], ["Si", 0.1667, 0.6667, 0.1632], ["Si", 0.3333, 0.0, 0.1632], ["Si", 0.1667, 0.1667, 0.1632], ["Si", 0.3333, 0.5, 0.1632], ["Si", 0.5, 0.8333, 0.1632], ["Si", 0.5, 0.3333, 0.1632], ["Si", 0.6667, 0.6667, 0.1632], ["Si", 0.8333, 0.0, 0.1632], ["Si", 0.6667, 0.1667, 0.1632], ["Si", 0.8333, 0.5, 0.1632], ["Si", 0.0, 0.8333, 0.1632], ["Si", 0.0, 0.3333, 0.1632], ["C", 1.0, 0.5, 0.1766], ["C", 0.1667, 0.8333, 0.1766], ["C", 0.0, 0.0, 0.1766], ["C", 0.1667, 0.3333, 0.1766], ["C", 0.3333, 0.6667, 0.1766], ["C", 0.3333, 0.1667, 0.1766], ["C", 0.5, 0.5, 0.1766], ["C", 0.6667, 0.8333, 0.1766], ["C", 0.5, 1.0, 0.1766], ["C", 0.6667, 0.3333, 0.1766], ["C", 0.8333, 0.6667, 0.1766], ["C", 0.8333, 0.1667, 0.1766], ["Si", 1.0, 0.5, 0.2175], ["Si", 0.1667, 0.8333, 0.2175], ["Si", 0.0, 0.0, 0.2175], ["Si", 0.1667, 0.3333, 0.2175], ["Si", 0.3333, 0.6667, 0.2175], ["Si", 0.3333, 0.1667, 0.2175], ["Si", 0.5, 0.5, 0.2175], ["Si", 0.6667, 0.8333, 0.2175], ["Si", 0.5, 1.0, 0.2175], ["Si", 0.6667, 0.3333, 0.2175], ["Si", 0.8333, 0.6667, 0.2175], ["Si", 0.8333, 0.1667, 0.2175], ["C", 0.1667, 0.6667, 0.2312], ["C", 0.3333, 0.0, 0.2312], ["C", 0.1667, 0.1667, 0.2312], ["C", 0.3333, 0.5, 0.2312], ["C", 0.5, 0.8333, 0.2312], ["C", 0.5, 0.3333, 0.2312], ["C", 0.6667, 0.6667, 0.2312], ["C", 0.8333, 0.0, 0.2312], ["C", 0.6667, 0.1667, 0.2312], ["C", 0.8333, 0.5, 0.2312], ["C", 0.0, 0.8333, 0.2312], ["C", 0.0, 0.3333, 0.2312], ["H", 0.1667, 0.6667, 0.2543], ["H", 0.3333, 0.0, 0.2543], ["H", 0.1667, 0.1667, 0.2543], ["H", 0.3333, 0.5, 0.2543], ["H", 0.5, 0.8333, 0.2543], ["H", 0.5, 0.3333, 0.2543], ["H", 0.6667, 0.6667, 0.2543], ["H", 0.8333, 0.0, 0.2543], ["H", 0.6667, 0.1667, 0.2543], ["H", 0.8333, 0.5, 0.2543], ["H", 0.0, 0.8333, 0.2543], ["H", 0.0, 0.3333, 0.2543], ["O", 0.1533, 0.7073, 0.6712], ["O", 0.5779, 0.4126, 0.9093], ["N", 0.5584, 0.1943, 0.848], ["La", 0.3772, 0.7435, 0.7682], ["O", 0.5369, 0.4686, 0.7275], ["O", 0.115, 0.6506, 0.7664], ["B", 0.9343, 0.2893, 0.7139], ["O", 0.6148, 0.8035, 0.7814], ["O", 0.3453, 0.6851, 0.7145], ["La", 0.8136, 0.485, 0.936], ["La", 0.5421, 0.1296, 0.7969], ["La", 0.7512, 0.0342, 0.7475], ["O", 0.8375, 0.1888, 0.6284], ["O", 0.1881, 0.822, 0.9649], ["La", 0.5994, 0.2739, 0.7234], ["O", 0.0027, 0.3968, 0.6925], ["O", 0.1026, 0.1081, 0.9107], ["O", 0.2238, 0.2569, 0.672], ["O", 0.0461, 0.0615, 0.8118], ["B", 0.2457, 0.2523, 0.6434], ["O", 0.3513, 0.1083, 0.7097], ["O", 0.5352, 0.0252, 0.753], ["O", 0.642, 0.3067, 0.9654], ["O", 0.316, 0.0107, 0.901], ["N", 0.953, 0.9745, 0.7643], ["La", 0.081, 0.9093, 0.936], ["La", 0.2119, 0.4618, 0.8548], ["O", 0.7724, 0.1478, 0.8001], ["La", 0.7953, 0.2143, 0.8583], ["O", 0.3267, 0.3234, 0.8621], ["O", 0.0001, 0.6794, 0.9091], ["N", 0.8703, 0.313, 0.7386], ["O", 0.8092, 0.5117, 0.6983], ["O", 0.5148, 0.4797, 0.6271], ["La", 0.1432, 0.0942, 0.8621], ["N", 0.8771, 0.6444, 0.8011], ["La", 0.037, 0.6318, 0.7171], ["La", 0.3259, 0.3158, 0.9288], ["B", 0.1144, 0.6877, 0.6424], ["B", 0.9285, 0.8576, 0.745], ["N", 0.6505, 0.8521, 0.9633], ["O", 0.0127, 0.5002, 0.9622], ["N", 0.3571, 0.6673, 0.6277], ["O", 0.5075, 0.9821, 0.9672], ["O", 0.976, 0.9688, 0.6274], ["N", 0.339, 0.4949, 0.7917], ["La", 0.1135, 0.8512, 0.791], ["La", 0.7603, 0.9144, 0.8192], ["O", 0.3288, 0.5246, 0.9082], ["O", 0.8491, 0.7019, 0.6286], ["La", 0.5635, 0.4055, 0.8603], ["O", 0.8115, 0.1685, 0.9668], ["O", 0.4942, 0.4935, 0.9642], ["O", 0.8767, 0.8453, 0.6709], ["La", 0.7599, 0.0126, 0.6644], ["La", 0.3947, 0.9265, 0.8598], ["B", 0.057, 0.0923, 0.7824], ["La", 0.8037, 0.3741, 0.6582], ["O", 0.9299, 0.1556, 0.7079], ["O", 0.6067, 0.8527, 0.7092], ["O", 0.5087, 0.003, 0.6276], ["La", 0.0047, 0.6551, 0.8603], ["O", 0.5141, 0.8789, 0.9233], ["La", 0.3946, 0.0453, 0.6638], ["O", 0.7829, 0.2682, 0.9076], ["La", 0.6673, 0.6147, 0.6888], ["O", 0.8318, 0.6828, 0.9622], ["O", 0.9799, 0.4482, 0.8368], ["O", 0.6196, 0.3188, 0.6238], ["N", 0.3457, 0.2106, 0.6302], ["O", 0.1616, 0.3269, 0.9632], ["La", 0.9042, 0.4216, 0.7854], ["O", 0.3266, 0.1482, 0.9629], ["N", 0.1714, 0.2265, 0.7698], ["O", 0.6501, 0.3596, 0.7742], ["B", 0.5105, 0.3495, 0.6388], ["N", 0.0348, 0.542, 0.6307], ["La", 0.2251, 0.6673, 0.9284], ["B", 0.8038, 0.6605, 0.8228], ["O", 0.0257, 0.2382, 0.8681], ["O", 0.9853, 0.0141, 0.9648], ["B", 0.2553, 0.362, 0.7817], ["O", 0.144, 0.8823, 0.8429], ["B", 0.4739, 0.7497, 0.7002], ["La", 0.1593, 0.1309, 0.7184], ["O", 0.3529, 0.6647, 0.9657], ["O", 0.2272, 0.6774, 0.872], ["B", 0.4947, 0.7308, 0.6403], ["O", 0.0559, 0.8628, 0.7349], ["N", 0.7383, 0.6783, 0.8455], ["O", 0.4776, 0.6903, 0.6723], ["O", 0.6455, 0.1472, 0.6824], ["B", 0.9004, 0.8368, 0.6425], ["La", 0.5296, 0.1345, 0.9275], ["La", 0.5708, 0.6701, 0.9303], ["O", 0.6373, 0.9572, 0.853], ["B", 0.5588, 0.901, 0.9522], ["O", 0.7957, 0.7461, 0.737], ["La", 0.955, 0.196, 0.9325], ["La", 0.6143, 0.569, 0.77], ["N", 0.6386, 0.8155, 0.6302], ["La", 0.2175, 0.5014, 0.6646], ["O", 0.1644, 0.8194, 0.6271], ["O", 0.1793, 0.3164, 0.6268], ["O", 0.5481, 0.3591, 0.6682], ["O", 0.3461, 0.884, 0.8038]]}, "definitions": "The barrier for holes is the channel's valence edge less the insulator's, and that for electrons is the insulator's conduction edge less the channel's. By our own rule, the glass's valence edge passes over one filled level for every 20 anions, which in oxides usually puts it 0.2 to 0.7 eV under the highest, and with nitrogen can put it further. Its conduction edge passes over up to as many empty levels that are spread over fewer than ten atoms.", "run_times": ["r²SCAN and HSE06 on the channel's crystal (8 atoms): 8 s on 16 vCPUs (Intel Xeon).", "melt, quench and vibrations of the glass with PET-MAD, 6 runs (104 atoms): 1,012 to 1,452 s each on 4 vCPUs (Intel Xeon).", "r²SCAN relaxation of the glass in the DFT code, 6 runs (104 atoms): 184 to 1,135 s each on 16 vCPUs (AMD EPYC, Intel Xeon).", "levels of the glass in the DFT code, once with HSE06 and twice with dielectric-dependent PBE0, 6 runs (104 atoms): 271 to 829 s each on 16 vCPUs (AMD EPYC, Intel Xeon).", "melt and quench of the insulator on the channel with PET-MAD, 10 runs (274 atoms): 1,111 to 4,411 s each on 16 vCPUs (AMD EPYC).", "r²SCAN relaxation of the stack in the DFT code, 10 runs (370 atoms): 212 to 639 s each on 16 vCPUs (AMD EPYC, Intel Xeon)."]}